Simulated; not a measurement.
{"formula": "Be3Mn4Si3O12Te", "space_group": "P-43n", "property": "effective masses", "method": {"name": "r²SCAN+U without spin–orbit coupling or phonons, as the bare bands' conductivity masses, averaged over each edge's carriers at 300 K", "program": "The DFT code and BoltzTraP2 26.3.1"}, "notes": ["The distance to the next band is the least at one k-point, among the states within 0.1 eV of the edge.", "The masses are averaged over magnetic domains.", "Spin–orbit coupling on its heavy atoms can change the masses markedly.", "The moments are held in their order, which a real crystal may have lost at 300 K. Another order, even of nearly the same energy, can halve or double a heavy mass.", "These masses can depend strongly on the U, and with the same U two codes differed by a quarter in one of our tests. Real carriers in such a crystal may hop as small polarons, which are left out.", "Coordinates of k are in the reciprocal axes of the conventional cell.", "The remaining notes are on the crystal's structure and ground state.", "In our tests on oxides, the gap in r²SCAN with a U missed measured ones by 0.5 eV on average, and was about as often too wide as too narrow.", "With spin–orbit coupling a gap in r²SCAN+U is usually too narrow, so it needn't be nearer the real one than the gap without.", "r²SCAN+U can choose the wrong magnetic order, or give one to a crystal that really has none."], "caution": "Some of these results are doubtful; see the notes after them.", "values": {"electron_mass_mₑ": 0.42, "electron_density_of_states_mass_mₑ": 0.42, "effective_density_of_conduction_states_at_300_K_per_cm3": 6.7e+18, "conduction_bottom_at": "Γ", "distance_to_the_next_conduction_band_of_its_spin_eV": 0.71, "hole_mass_mₑ": 18, "hole_density_of_states_mass_mₑ": 15, "effective_density_of_valence_states_at_300_K_per_cm3": 1.4e+21, "valence_top_at": "near k = (0.5, 0.5, 0.43)", "distance_to_the_next_valence_band_of_its_spin_eV": 0.0}, "structure": {"cell": {"a": 8.435}, "sites": [["Be", "6c", 0.25, 0.5, 0], ["Mn", "8e", 0.188, 0.188, 0.188], ["Si", "6d", 0.25, 0, 0.5], ["O", "24i", 0.0737, 0.356, 0.6443], ["Te", "2a", 0, 0, 0]], "relaxed_in": "r²SCAN+U (U = 1.7 eV on Mn)", "starting_structure": "a calculated one from the Materials Project"}, "ground_state": {"method": "r²SCAN+U", "program": "dft", "energy_above_hull_meV_per_atom": 0, "magnetic_order": "antiferromagnetic"}, "notes_on_the_results": {"notes": ["HSE06 puts the valence top at Γ, so the holes' masses may differ from these.", "The remaining notes are on the crystal's structure and ground state.", "The ground state's band edges weren't searched for again with spin–orbit coupling, so its gap with that may be too wide."], "on_the_method": {"known_error": "We have no test on magnets or on bands as narrow as its holes', whose masses depend strongly on the functional and the U, and whose real carriers often hop as small polarons."}}, "run_times": {"this_property": ["r²SCAN+U single point with band energies, 8 runs (46 atoms, 5×5×5 k-mesh, spin-polarised): from 59 s (bands at 1 k-point) to 5.2 min (bands at 160 k-points) on 16 vCPUs (AMD EPYC), summing to 30 min.", "BoltzTraP2, band interpolation and Boltzmann transport (46 atoms, 12 bands, 206 irreducible k-points): 4 s on 4 vCPUs (AMD EPYC).", "Together these used 7.9 vCPU-hours."]}}